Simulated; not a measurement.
{"property": "adsorption energy", "adsorbate": "W(CO)6", "adsorbate_name": "hexacarbonyltungsten", "adsorbate_formula": "C6O6W", "surface": "bare bixbyite In₂O₃(111)", "series": ["Adsorption of compounds of W on bare bixbyite In₂O₃(111), changing the ligands", "Adsorption of W(CO)6 on bare oxides, changing the oxide", "Adsorption of W(CO)6 on bixbyite In₂O₃(111), changing how the surface is ended"], "definition": "The energy of the slab with one adsorbate, less those of the relaxed clean slab and the free adsorbate, so that a negative one means binding. It has no zero-point, thermal or spin–orbit term.", "method": "Plane-wave PAW DFT, with a dipole correction and Gaussian smearing of 0.01 eV, extrapolated to none. r²SCAN+rVV10 relaxed the slabs at a cutoff of 570 eV with the Γ point. rev-vdW-DF2, RPBE-D3 and HSE06-D3 are self-consistent single points on those structures, at 510 eV. D3 is the dftd3 library's, with zero damping for RPBE and Becke–Johnson damping for HSE06. The free adsorbate is in a box, at Γ, relaxed from a conformer that the learned potential OrbMol chose. The DFT code's cutoffs are the middle of a smooth edge, and its single points have its search for lower electronic states. The slab's runs have no spin, and that with the adsorbate was tested for a magnetic state. This state may have a partly filled band, so it and the clean slab also had single points with a Γ-centred 3×3 mesh. Those move its energy in r²SCAN+rVV10 only by 0.04 eV (3% of the first value), and the first mesh's values are kept. The lowest few structures were ranked again on the denser mesh, which gives the other relaxed structures' energies.", "slab": "The slab was cut from the bulk crystal, with 3 trilayers, of which the lowest is held. Its back is bare and relaxed. Its cell has 72 O and 48 In, and one adsorbate on one side, which is 0.56 per nm².", "search": "The learned potential PET-MAD with D3 and another learned potential proposed poses from 240 starts and 64 further moves. DFT took a few steps in 10 trials, and went on to relax 5. The search was for the whole molecule, and didn't look for its reactions, whose products may lie much lower. Starts were put in contact, so a barrier may lie between the gas and a structure here.", "known_errors": "Against 25 measured energies of small molecules on bare MgO, TiO₂ and ZnO, r²SCAN+rVV10 passed our check. It missed them by 0.12 eV on average (20% of their mean), always binding too strongly, and changes between like cases by 0.08 eV (23%). The other methods' errors in the energies were 9% in rev-vdW-DF2, 17% in RPBE-D3, 24% in HSE06-D3 and 19% in ωB97M-V. None of those adsorbates had W, so this case counts as unchecked. In 76 adsorptions of molecules on silicon and, less often, its oxide and nitride, mostly weak ones, the mean differences from our values corrected to CCSD(T) were 8% (0.05 eV) for r²SCAN+rVV10, 10% for rev-vdW-DF2, 12% for ωB97M-V, 15% for RPBE-D3 and 17% for HSE06-D3. In 70 random cases, two searches that were at least as thorough as this one differed by over 0.05 eV in five (by up to 1.2 eV, or about 50%), and in a sixth only one of them found a minimum with the molecule whole. So a lower structure is missed in a few per cent or more. In 25 cases, 1.3 to 2 times the area moved the energy by 0.02 eV on average (1%), and 0.19 at most. In 27 cases on nine crystalline faces, a slab half as thick again moved it by 0.01 eV on average (1%) and 0.08 at most, but on rutile TiO₂(110) the thickness moved it by up to 0.3 eV (12%).", "doubts": ["Some of these results are doubtful; see the notes after them."], "adsorption_energy_eV": {"r²SCAN+rVV10": -1.14, "rev-vdW-DF2": -0.66, "RPBE-D3": -0.37, "HSE06-D3": -1.29}, "agreement": "The 4 functionals agree on the sign. They span 0.92 eV, or 81% of r²SCAN+rVV10's value.", "in_r²SCAN+rVV10": {"geometry": {"about": "A bond here is a distance within 0.4 Å of the sum of two covalent radii, or 0.3 Å with H.", "binding": "1 of its C is bonded to 1 O of the surface; 2 of its O are each bonded to 1 In of the surface. Within the slab 1 In–O bond opened.", "bonds_to_the_surface": {"adsorbate C (which had bonds to 1 O and 1 W) to surface O (which had bonds to 3 In)": {"ang": [1.33], "bond_index_ICOBI": [1.19]}, "adsorbate O (which had bonds to 1 C) to surface In (which had bonds to 5 O)": {"ang": [2.11, 2.45], "bond_index_ICOBI": [0.44, 0.2]}}, "height_of_its_lowest_O_over_the_outermost_O_ang": 0.91, "its_most_changed_bonds_free_and_adsorbed_ang": {"W–C": [[2.048, 2.224], [2.048, 1.98], [2.048, 2.025], [2.048, 2.034]], "C–O": [[1.142, 1.272], [1.142, 1.177], [1.142, 1.151], [1.142, 1.148]]}, "angles_free_and_adsorbed_deg": {"at its bonded C": [[179.9], [118.8]]}, "largest_move_in_the_slab_but_for_H_ang": {"O": 0.5}, "shortest_distance_to_its_periodic_images_ang": 8.92}, "parts_of_the_energy_eV": {"straining_the_slab": 1.66, "straining_the_adsorbate": 2.23, "joining_the_two_in_those_shapes": -5.03}, "rVV10's_term_within_the_whole_eV": -0.56, "bader_charges_e": {"net_on_the_adsorbate's_atoms": -0.11, "at_its_closest_bonds_before_and_after": {"adsorbate C (which had bonds to 1 O and 1 W)": [0.9, 1.22], "surface O (which had bonds to 3 In)": [-1.24, -1.29], "adsorbate O (which had bonds to 1 C)": [-1.17, -1.25], "surface In (which had bonds to 5 O)": [1.89, 1.92]}}, "dipole_of_the_free_adsorbate_debye": 0.0, "shift_of_the_vacuum_level_on_adsorption_eV": 0.68, "other_relaxed_structures": [{"binding": "1 of its C is bonded to 1 O of the surface; 1 of its O is bonded to 2 In of the surface; 1 of its O is bonded to 1 In of the surface. Within the slab 2 In–O bonds opened.", "closest_bonds": ["adsorbate C (which had bonds to 1 O and 1 W) to surface O (which had bonds to 3 In), 1.27 Å", "adsorbate O (which had bonds to 1 C) to surface In (which had bonds to 6 O), 2.26 Å"], "energy_from_the_same_zero_eV": -1.1}, {"binding": "Its O is near enough to the surface's In for a long or partial bond.", "closest_bonds": ["adsorbate O (which had bonds to 1 C) to surface In (which had bonds to 5 O), 2.77 Å"], "energy_from_the_same_zero_eV": -0.83}, {"binding": "1 of its C is bonded to 1 O of the surface; its W is bonded to 1 O of the surface; 1 of its O is bonded to 1 In of the surface. Within the slab 2 In–O bonds opened.", "closest_bonds": ["adsorbate C (which had bonds to 1 O and 1 W) to surface O (which had bonds to 3 In), 1.25 Å", "adsorbate W (which had bonds to 6 C) to surface O (which had bonds to 3 In), 2.22 Å"], "energy_from_the_same_zero_eV": -0.38}], "structure": {"about": "In Å, from the slab's nearest atom, with z along the outward normal.", "cell_ang": [[14.324, 0.0, 0.0], [-7.162, 12.405, 0.0], [0.0, 0.0, 29.0]], "adsorbate": ["W -1.18 -1.33 2.64", "C -2.85 -1.70 1.64", "O -3.76 -1.81 0.90", "C -2.01 0.26 3.63", "O -2.50 1.11 4.22", "C -0.97 0.06 0.91", "O -1.88 0.92 0.71", "C -1.59 -2.41 4.30", "O -1.86 -3.01 5.25", "C -0.39 -3.07 1.93", "O 0.02 -4.11 1.68", "C 0.74 -0.74 3.11", "O 1.81 -0.39 3.27"], "nearest_atoms_of_the_slab": ["O 0.00 0.00 0.00", "In -1.85 1.58 -1.30", "In -3.52 -2.00 -1.52", "O -1.75 -2.94 -0.88", "O 1.34 -2.82 -0.70", "O -0.08 -5.87 -0.82", "In -0.23 -1.66 -1.51", "O -2.01 -0.43 -2.08", "O -1.91 3.66 -0.82", "O -5.25 -0.83 -1.73", "In 1.73 -4.82 -1.14", "O -3.80 2.01 -1.96", "O -4.06 -4.15 -1.65", "In 1.60 1.30 -1.15", "O -0.07 2.15 -2.29", "In -1.92 -4.91 -1.41"]}}, "orbital_levels_from_the_vacuum_eV": {"about": "A thin slab's edges differ from a thick crystal's, and may be those of either face. An empty level within 1.2 eV of the vacuum is left out.", "r²SCAN+rVV10": {"clean_slab_over_the_whole_zone": {"highest_filled": -6.5, "lowest_empty": -5.09}, "free_adsorbate": {"highest_filled": -6.6, "lowest_empty": -2.74}, "with_the_adsorbate_on_the_mesh": {"highest_filled": -5.87, "lowest_empty": -5.72, "shares_of_those_on_the_adsorbate": [0.92, 0.05]}}, "HSE06": {"clean_slab_over_the_whole_zone": {"highest_filled": -7.18, "lowest_empty": -4.79}, "free_adsorbate": {"highest_filled": -6.92, "lowest_empty": -2.38}, "with_the_adsorbate_on_the_mesh": {"highest_filled": -6.1, "lowest_empty": -5.64, "shares_of_those_on_the_adsorbate": [0.96, 0.02]}}}, "notes_on_the_results": {"doubts": ["With the adsorbate the slab has little or no gap in r²SCAN+rVV10, so the energy may depend more than usual on the cell, the mesh and the functional."]}, "runs_below": "They are those on the slab with its adsorbate, and any that ran out of memory. The references' had like inputs, and are left out with their warnings. The first steps were stopped after six on purpose, which the DFT code can call a failure.", "run_times": ["relaxations with a learned potential, and not DFT (133 atoms): 46 s on one shared H100.", "search for poses with the learned potential PET-MAD-S 1.6.0 and D3 (133 atoms): 1,531 s on 16 vCPUs (AMD EPYC).", "r²SCAN+rVV10 first steps from several poses in the DFT code, 3 runs (133 atoms): 434 to 1,071 s each on 8 vCPUs (AMD EPYC, Intel Xeon).", "r²SCAN+rVV10 relaxation, 5 runs (133 atoms): 142 to 665 s each on 8 vCPUs (AMD EPYC, Intel Xeon).", "r²SCAN+rVV10 single point, 8 runs (133 atoms): 174 to 883 s each on 16 vCPUs (AMD EPYC, AMD EPYC 9755, Intel Xeon).", "rev-vdW-DF2 and RPBE single points (133 atoms): 105 s on 8 vCPUs (Intel Xeon).", "HSE06 single point (133 atoms): 897 s on 8 vCPUs (AMD EPYC)."]}